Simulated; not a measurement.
{"material": "amorphous SiO₂/largely crystalline HfO₂ with an oxide layer of 50% Ga and 50% Ti", "family": "dipole layers between amorphous silica and largely crystalline hafnia", "design": {"dopant": "Ga", "codopant": "Ti", "share": 50}, "added_cations_1e14_per_cm2": {"Ga": 3.63, "Ti": 3.63}, "method": "Learned potentials made this structure. NEP89 quenched the two films, and PET-MAD relaxed them, and then, with every mass set to 25 u, melted the middle of the stack at 5000 K, held it at 3200 K for 4.5 ps, cooled it to 1400 K in 9 ps and then to 100 K, and relaxed it. r²SCAN at 500 eV (PAW, Γ point, dipole correction) then relaxed it for up to 12 steps, towards 0.12 eV/Å. Atoms tagged 0 stayed where the potentials put them, and those tagged 2 moved as one body. The undoped stacks' and crystalline oxides' values were calculated beforehand in the DFT code, with the same PAW files. A threshold shift is the vacuum step of a blank, which is the same stack with a layer of HfO₂, less this stack's.", "check_against_measurements": "This method missed its check: for six elements, differences between mean shifts were 0.32 V off, where 0.25 was allowed and predicting no change gives 0.44. That supports a large change's direction, and not its size. The other quantities are unchecked. No measured shift was compared for Ga. Measured with Ti alone, in other stacks: about +0.25 V for 1 nm of its oxide (Maeng et al., Applied Physics Letters 96, 082905, 2010).", "limits": "There is no silicon channel, gate metal or fixed charge, and the layer was put at the interface by hand. The potentials have no explicit long-range electrostatics. PET-MAD's energies favour large dipoles more than r²SCAN's do, so it probably exaggerates differences between layers. The slab's free faces can set its gap. The melt's height is fixed by an assumed volume for each oxide, which the added thickness mostly repeats.", "note": "This is one small glass. Its step scatters from glass to glass by 0.6 to 1.2 V, depending on the layer, so only the mean of many is a prediction. A state's shares are as the DFT code divides it among the atoms, and another division would give other shares.", "zero_of_the_shifts": "The blank only adds HfO₂ to HfO₂, which should shift nothing, yet its vacuum step lies 0.26 ± 0.05 V from that of the stack with no layer, for an unknown cause. So the zero of these shifts is unsure by about that much, and those from the blank were mostly more negative than the measured ones.", "threshold_shift_of_all_cells_V": {"mean": 0.102, "standard_error": 0.063, "cells": 127, "mean_from_the_stack_with_no_layer": 0.364}, "r2SCAN": {"vacuum_step_hafnia_less_silica_eV": -1.28, "slab_gap_eV": 3.286, "highest_filled_state_shares": {"O": 0.95, "Si": 0.0, "Hf": 0.05, "Ti": 0.0, "Ga": 0.0}, "lowest_empty_state_shares": {"O": 0.19, "Si": 0.0, "Hf": 0.04, "Ti": 0.76, "Ga": 0.01}, "threshold_shift_V": -0.545, "largest_force_left_eV_per_angstrom": 0.103, "dopants": {"Ga": {"effective_coordination_number": 4.32, "oxygen_bond_angstrom": 1.883, "share_of_its_oxygens_on_Si": 0.35, "share_of_its_oxygens_on_Hf": 0.53}, "Ti": {"effective_coordination_number": 4.45, "oxygen_bond_angstrom": 1.881, "share_of_its_oxygens_on_Si": 0.22, "share_of_its_oxygens_on_Hf": 0.67}}, "Si_O_Si_bridges": 43, "oxygens_on_one_Si": 10, "O_O_bonds": 0}, "structure_from_the_learned_potentials": {"cell_angstrom": [10.5, 10.5, 29.0], "elements": "O Si O O O O O O Si Si O O O Si O O O Si O O Si O O O Si Si O Si Si Si Si O O O O O O Si Si O Si O Si O O O O O Si Si O O O Si O O O Si O O Si O Si O O Si Si O O O O O Hf O O O Hf O O O O O O O O O Hf O Hf O O O O O O O Hf O O O O O Hf O Hf O O O Hf O Hf Hf Hf O O O Hf O Hf Hf O O O Hf Hf O Hf O Hf O O Hf O O O Hf O Hf Hf Hf O Hf O O O O Ti Ti O O Ga Ga O O O Ti O Ga O O O O O O Ga Ti", "tags": "1100001100011111010100011011000110001000100101011100010010010101011010002121112222112222121221221112211112122222121211112112212221221111121221111111111111111111111111", "positions_angstrom": [[10.314, 4.175, 12.287], [0.764, 1.168, 9.473], [7.84, 9.416, 5.822], [8.157, 5.403, 7.611], [1.144, 0.239, 6.069], [3.814, 4.537, 5.809], [4.137, 10.474, 9.354], [6.556, 0.898, 9.969], [5.002, 1.686, 6.344], [2.759, 5.348, 6.772], [5.724, 2.92, 5.598], [3.659, 1.77, 11.134], [1.699, 0.138, 10.319], [3.265, 0.275, 10.678], [5.318, 6.276, 12.763], [3.122, 7.035, 11.716], [7.448, 3.324, 9.12], [9.273, 5.242, 11.684], [1.737, 1.59, 8.191], [3.29, 0.57, 14.468], [8.158, 5.497, 5.984], [0.932, 2.723, 5.871], [3.029, 6.828, 6.19], [9.15, 5.025, 10.063], [10.117, 8.305, 11.876], [9.995, 9.21, 8.874], [9.865, 8.591, 10.322], [0.419, 2.679, 12.273], [6.322, 9.556, 6.388], [4.019, 7.942, 6.806], [8.679, 4.283, 8.662], [5.157, 5.88, 10.203], [9.761, 6.749, 12.088], [1.177, 5.092, 6.671], [6.14, 9.698, 8.006], [0.122, 8.522, 5.826], [5.037, 9.414, 15.588], [4.744, 5.787, 8.668], [5.435, 4.437, 6.053], [9.903, 0.354, 8.924], [4.277, 5.909, 11.579], [5.652, 0.36, 5.728], [0.051, 3.935, 6.448], [3.622, 4.436, 11.632], [9.838, 3.474, 7.843], [5.855, 3.197, 11.083], [8.956, 8.503, 7.862], [2.53, 9.477, 16.442], [3.444, 9.655, 15.127], [7.059, 2.385, 10.397], [4.578, 7.365, 8.242], [5.369, 8.294, 5.974], [9.338, 4.465, 5.495], [2.728, 8.41, 12.489], [8.583, 6.984, 5.584], [2.973, 9.179, 6.715], [0.39, 2.233, 10.669], [1.333, 9.26, 6.672], [5.412, 1.902, 7.889], [1.822, 2.672, 12.997], [9.041, 8.372, 6.24], [3.522, 9.643, 11.798], [1.845, 1.586, 6.571], [9.078, 9.329, 12.656], [5.596, 4.886, 7.615], [4.431, 3.025, 11.818], [5.549, 0.498, 8.793], [3.397, 1.702, 6.161], [1.121, 8.579, 12.377], [3.217, 5.222, 8.354], [0.969, 8.95, 8.229], [6.674, 5.241, 5.354], [6.462, 7.702, 23.22], [1.615, 4.348, 17.894], [10.419, 5.964, 23.593], [1.261, 9.755, 19.281], [8.148, 9.508, 18.289], [9.255, 2.596, 19.996], [2.361, 9.46, 23.64], [5.166, 9.451, 23.589], [2.679, 4.204, 21.816], [10.46, 4.215, 21.63], [4.031, 9.448, 19.95], [6.606, 2.405, 19.692], [2.361, 5.954, 23.634], [7.935, 0.705, 21.829], [6.461, 0.703, 23.216], [7.607, 9.456, 23.646], [0.214, 4.158, 19.485], [10.466, 0.706, 21.633], [7.632, 9.479, 16.309], [10.411, 2.467, 23.584], [2.685, 0.705, 21.825], [6.625, 0.78, 17.846], [5.216, 7.696, 21.631], [7.938, 7.709, 21.835], [5.354, 7.39, 16.223], [3.224, 3.314, 15.757], [8.4, 1.828, 16.086], [5.208, 4.201, 21.623], [2.355, 2.459, 23.635], [3.608, 0.757, 18.086], [5.196, 0.773, 19.476], [9.196, 7.666, 18.083], [6.556, 0.718, 15.784], [10.468, 7.721, 21.64], [6.749, 4.243, 17.868], [7.932, 4.211, 21.823], [3.799, 5.954, 22.106], [7.602, 2.456, 23.635], [9.05, 5.959, 22.119], [1.211, 4.208, 23.213], [2.762, 5.972, 18.271], [5.214, 0.698, 21.628], [1.172, 2.237, 19.222], [5.164, 5.947, 23.585], [5.47, 7.702, 19.552], [6.58, 9.388, 19.545], [0.19, 7.733, 19.511], [8.042, 5.867, 18.419], [5.16, 2.454, 23.582], [9.346, 9.356, 20.034], [4.261, 8.01, 17.933], [1.217, 7.709, 23.223], [1.212, 0.708, 23.218], [4.057, 5.953, 19.843], [3.801, 9.455, 22.112], [7.607, 5.952, 23.644], [9.045, 2.46, 22.11], [9.954, 10.032, 15.168], [10.417, 9.467, 23.604], [3.796, 2.455, 22.105], [4.118, 2.453, 20.046], [6.647, 7.274, 17.683], [6.601, 5.94, 19.835], [8.094, 2.464, 18.274], [1.738, 7.677, 18.13], [6.457, 4.204, 23.211], [2.42, 2.473, 17.601], [9.054, 9.46, 22.124], [2.686, 7.707, 21.828], [5.462, 4.09, 19.553], [5.703, 2.512, 15.889], [9.301, 5.941, 19.994], [7.378, 7.586, 14.377], [1.27, 5.924, 19.793], [10.05, 1.266, 15.372], [6.814, 6.007, 13.702], [7.904, 5.094, 12.565], [10.021, 1.676, 13.339], [8.56, 0.71, 12.611], [3.116, 2.331, 14.203], [0.996, 1.798, 16.307], [8.23, 2.02, 11.438], [3.161, 8.418, 14.065], [4.905, 4.075, 16.245], [9.28, 4.227, 18.011], [8.372, 9.161, 14.586], [6.068, 5.455, 15.316], [3.957, 5.978, 16.501], [4.673, 2.808, 13.379], [4.163, 3.864, 17.973], [9.285, 0.7, 18.288], [7.398, 0.256, 13.962], [0.101, 0.721, 19.676], [2.789, 9.399, 18.254]]}, "structure_after_r2SCAN": {"cell_angstrom": [10.5, 10.5, 29.0], "elements": "O Si O O O O O O Si Si O O O Si O O O Si O O Si O O O Si Si O Si Si Si Si O O O O O O Si Si O Si O Si O O O O O Si Si O O O Si O O O Si O O Si O Si O O Si Si O O O O O Hf O O O Hf O O O O O O O O O Hf O Hf O O O O O O O Hf O O O O O Hf O Hf O O O Hf O Hf Hf Hf O O O Hf O Hf Hf O O O Hf Hf O Hf O Hf O O Hf O O O Hf O Hf Hf Hf O Hf O O O O Ti Ti O O Ga Ga O O O Ti O Ga O O O O O O Ga Ti", "tags": "1100001100011111010100011011000110001000100101011100010010010101011010002121112222112222121221221112211112122222121211112112212221221111121221111111111111111111111111", "positions_angstrom": [[10.311, 4.078, 12.312], [0.771, 1.15, 9.463], [7.84, 9.416, 5.822], [8.157, 5.403, 7.611], [1.144, 0.239, 6.069], [3.814, 4.537, 5.809], [4.121, 10.46, 9.305], [6.545, 0.884, 9.957], [5.002, 1.686, 6.344], [2.759, 5.348, 6.772], [5.724, 2.92, 5.598], [3.645, 1.676, 11.15], [1.688, 0.096, 10.291], [3.256, 0.202, 10.64], [5.194, 6.083, 12.786], [3.068, 6.934, 11.588], [7.448, 3.324, 9.12], [9.314, 5.155, 11.655], [1.737, 1.59, 8.191], [3.448, 0.39, 14.391], [8.158, 5.497, 5.984], [0.932, 2.723, 5.871], [3.029, 6.828, 6.19], [9.227, 4.992, 10.034], [10.127, 8.208, 11.82], [9.995, 9.21, 8.874], [9.87, 8.503, 10.275], [0.39, 2.57, 12.271], [6.322, 9.556, 6.388], [4.019, 7.942, 6.806], [8.679, 4.283, 8.662], [5.164, 5.84, 10.2], [9.814, 6.649, 12.07], [1.177, 5.092, 6.671], [6.14, 9.698, 8.006], [0.122, 8.522, 5.826], [5.052, 9.15, 15.486], [4.744, 5.787, 8.668], [5.435, 4.437, 6.053], [9.903, 0.354, 8.924], [4.216, 5.802, 11.528], [5.652, 0.36, 5.728], [0.051, 3.935, 6.448], [3.547, 4.336, 11.513], [9.838, 3.474, 7.843], [5.821, 3.157, 11.054], [8.956, 8.503, 7.862], [2.515, 9.23, 16.292], [3.474, 9.445, 15.021], [7.048, 2.37, 10.386], [4.578, 7.365, 8.242], [5.369, 8.294, 5.974], [9.338, 4.465, 5.495], [2.718, 8.302, 12.38], [8.583, 6.984, 5.584], [2.973, 9.179, 6.715], [0.389, 2.201, 10.653], [1.333, 9.26, 6.672], [5.412, 1.902, 7.889], [1.78, 2.511, 13.012], [9.041, 8.372, 6.24], [3.53, 9.53, 11.71], [1.845, 1.586, 6.571], [9.054, 9.208, 12.566], [5.596, 4.886, 7.615], [4.396, 2.965, 11.778], [5.54, 0.495, 8.781], [3.397, 1.702, 6.161], [1.12, 8.534, 12.307], [3.217, 5.222, 8.354], [0.969, 8.95, 8.229], [6.674, 5.241, 5.354], [6.462, 7.357, 23.062], [1.59, 4.006, 17.758], [10.418, 5.618, 23.436], [1.248, 9.412, 19.131], [8.143, 9.154, 18.146], [9.259, 2.251, 19.838], [2.36, 9.115, 23.483], [5.165, 9.106, 23.432], [2.679, 3.859, 21.659], [10.459, 3.87, 21.472], [4.016, 9.106, 19.796], [6.602, 2.082, 19.535], [2.361, 5.609, 23.477], [7.935, 0.36, 21.671], [6.461, 0.358, 23.059], [7.607, 9.111, 23.489], [0.2, 3.826, 19.332], [10.466, 0.361, 21.476], [7.648, 9.181, 16.158], [10.411, 2.122, 23.426], [2.685, 0.36, 21.668], [6.624, 0.424, 17.726], [5.216, 7.351, 21.474], [7.937, 7.364, 21.678], [5.373, 7.118, 16.09], [3.251, 3.041, 15.723], [8.386, 1.53, 16.0], [5.208, 3.856, 21.466], [2.355, 2.114, 23.478], [3.626, 0.418, 17.943], [5.198, 0.431, 19.329], [9.215, 7.317, 17.914], [6.498, 0.406, 15.682], [10.467, 7.376, 21.483], [6.712, 3.927, 17.694], [7.931, 3.866, 21.666], [3.799, 5.608, 21.949], [7.602, 2.111, 23.477], [9.049, 5.614, 21.962], [1.211, 3.863, 23.056], [2.763, 5.601, 18.124], [5.214, 0.353, 21.471], [1.177, 1.903, 19.098], [5.164, 5.602, 23.428], [5.466, 7.368, 19.399], [6.584, 9.043, 19.418], [0.201, 7.393, 19.348], [8.043, 5.537, 18.257], [5.16, 2.109, 23.425], [9.339, 8.985, 19.874], [4.287, 7.734, 17.759], [1.217, 7.364, 23.066], [1.212, 0.363, 23.06], [4.063, 5.644, 19.689], [3.8, 9.11, 21.954], [7.607, 5.607, 23.487], [9.045, 2.115, 21.952], [9.956, 9.802, 15.027], [10.417, 9.122, 23.447], [3.795, 2.11, 21.948], [4.109, 2.118, 19.877], [6.663, 6.978, 17.548], [6.62, 5.605, 19.683], [8.092, 2.123, 18.123], [1.771, 7.34, 17.978], [6.457, 3.858, 23.054], [2.455, 2.149, 17.502], [9.053, 9.114, 21.966], [2.686, 7.362, 21.671], [5.469, 3.765, 19.412], [5.714, 2.219, 15.796], [9.311, 5.596, 19.828], [7.315, 7.397, 14.196], [1.283, 5.589, 19.639], [10.047, 1.022, 15.291], [6.777, 5.801, 13.591], [7.887, 4.98, 12.416], [9.982, 1.527, 13.28], [8.504, 0.606, 12.545], [3.12, 2.14, 14.144], [1.027, 1.492, 16.204], [8.209, 1.983, 11.432], [3.169, 8.247, 13.938], [4.97, 3.813, 16.159], [9.259, 3.883, 17.856], [8.362, 8.951, 14.435], [6.16, 5.203, 15.233], [3.997, 5.682, 16.353], [4.631, 2.802, 13.347], [4.139, 3.616, 17.872], [9.288, 0.35, 18.15], [7.344, 0.055, 13.849], [0.111, 0.391, 19.522], [2.788, 9.058, 18.109]]}, "run_times": ["melt and quench of 2 cells with the learned potential PET-MAD, 64 runs (166 atoms): 3,446 to 5,649 s each on 4 vCPUs (AMD EPYC).", "r²SCAN relaxation, 128 runs (166 atoms): 92 to 744 s each on 16 vCPUs (AMD EPYC, Intel Xeon).", "HSE06 single point, 4 runs (166 atoms): 446 to 1,304 s each on 16 vCPUs (AMD EPYC, Intel Xeon)."]}